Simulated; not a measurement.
{"formula": "Hg3CdTe4", "space_group": "Pmn2_1", "property": "quasiparticle band gap", "method": {"name": "G₀W₀ from HSE06, without phonons or spin–orbit coupling", "program": "dft", "known_error": "In our tests on six crystals whose gaps in r²SCAN are too narrow to start from, G₀W₀ from HSE06 without spin–orbit coupling was 0.1 to 0.5 eV wider than the measured gap."}, "notes": ["Spin–orbit coupling on Hg and Te can narrow the gap by tenths of an eV or more where their p or d states form a band edge, above all a degenerate one.", "The DFT code gives the quasiparticle levels, and our own scripts extrapolate them in plane waves and k-points and interpolate them onto a denser mesh of k-points."], "caution": "The crystal's structure or ground state is in some doubt; see the notes after the results.", "structure": {"cell": {"a": 9.207, "b": 7.975, "c": 7.572}, "sites": [["Hg", "2a", 0, 0.1663, 0], ["Hg", "4b", 0.25, 0.3329, 0.4989], ["Cd", "2a", 0, 0.8333, 0.5008], ["Te", "2a", 0, 0.1663, 0.626], ["Te", "2a", 0, 0.8331, 0.1271], ["Te", "4b", 0.2499, 0.6665, 0.6253]], "relaxed_in": "r²SCAN+rVV10", "starting_structure": "a calculated one from the Alexandria database"}, "values": {"band_gap_eV": 0.44, "gap_type": "direct", "valence_top_at": "Γ", "conduction_bottom_at": "Γ", "least_direct_gap_eV": 0.44, "numerical_error_eV": 0.06, "quasiparticle_weight_at_valence_top": 0.73, "quasiparticle_weight_at_conduction_bottom": 0.75, "gap_between_the_same_states_in_HSE06_eV": 0.38, "gap_between_the_same_states_with_bare_exchange_eV": 4.9, "band_gap_with_spin_orbit_eV": null}, "ground_state": {"method": "r²SCAN+rVV10", "program": "dft", "energy_above_hull_meV_per_atom": 10, "band_gap_eV": 0.0, "band_gap_with_spin_orbit_eV": 0.0, "magnetic_order": "none"}, "notes_on_the_results": {"notes": ["On 16 k-points, with the screening and the empty bands cut off at 100 eV, G₀W₀'s gap is an unconverged 0.40 eV. Extrapolating the mesh, from 8 and 16 points, changes that by +0.02 eV. Extrapolating the basis, by runs with harder PAW files and cutoffs of up to 260 eV on a coarser mesh, and by a remainder that is fitted to higher cutoffs in small cells, changes it by +0.02 eV. The numerical error is about ±0.06 eV, mostly from the basis.", "The gap with spin–orbit coupling isn't given. The coupling's effect is taken from r²SCAN's band edges, and without a hybrid the crystal has hardly any gap.", "The remaining notes are on the crystal's structure and ground state.", "Another structure of this formula, one from the Materials Project in space group P-43m, lies 6 meV per atom below the crystal.", "The ground state's bands, in r²SCAN+rVV10, touch or overlap only slightly, and that functional can close a real gap."]}, "run_times": {"this_property": ["G₀W₀@HSE06 quasiparticle energies with their ground state, 4 runs (16 atoms): from 34 s (1 k-point, 1,502 bands, 105 eV screening cutoff) to 99 s (8 k-points, 1,406 bands, 100 eV screening cutoff) on 16 vCPUs (AMD EPYC), summing to 4.3 min.", "G₀W₀@HSE06 quasiparticle energies with their ground state (16 atoms, 1 k-point, 1,406 bands, 100 eV screening cutoff): 56 s on 4 vCPUs (AMD EPYC).", "G₀W₀@HSE06 quasiparticle energies with their ground state, 2 runs (16 atoms): 82 s (1 k-point, 5,436 bands, 260 eV screening cutoff) and 2.0 min (16 k-points, 1,406 bands, 100 eV screening cutoff) on 60 vCPUs (Intel Xeon).", "r²SCAN+rVV10 single point with band energies (16 atoms, 96 k-points, bands at 1 k-point): 18 s on 16 vCPUs (AMD EPYC).", "r²SCAN single point (16 atoms, 3×3×3 k-mesh): 22 s on 4 vCPUs (AMD EPYC).", "r²SCAN single point (16 atoms, 160 k-points): 28 s on 16 vCPUs (AMD EPYC).", "r²SCAN single point with band energies, 2 runs (16 atoms, 96 k-points): 21 s (bands at 4 k-points) and 53 s (bands at 95 k-points) on 16 vCPUs (AMD EPYC).", "Together these used 5.2 vCPU-hours."]}}